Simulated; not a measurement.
{"formula": "TlBiGeS3", "space_group": "P2_1/m", "property": "refractive index and optical absorption", "method": {"name": "r²SCAN with spin–orbit coupling, by independent particles, with the shift that would give HSE06's gap without the coupling, and without excitons, local fields or phonons", "program": "dft", "known_error": "In our tests it missed 15 measured gaps of compounds of Tl, Pb or Bi by 0.4 eV on average, mostly too low, and eight refractive indices were 4% too high."}, "notes": ["Each transition is smeared by 0.1 eV, which limits how well an onset is placed.", "The remaining notes are on the crystal's structure and ground state.", "The ground state's two gaps alone don't show whether spin–orbit coupling has inverted the bands.", "Without spin–orbit coupling, the gap in r²SCAN+rVV10 of a compound of Pb, Bi or Po can be far wider than the real one, as it is in PbTe and Bi₂Te₃.", "With spin–orbit coupling a gap in r²SCAN+rVV10 is usually too narrow, unless the bands are inverted, so it needn't be nearer the real one than the gap without."], "caution": "The crystal's structure or ground state is in some doubt; see the notes after the results.", "values": {"refractive_index_at_long_wavelengths": 3.57, "electronic_permittivity": 12.7, "refractive_index_at_589_nm": 4.13, "refractive_index_at_589_nm_by_polarisation": {"at 16° from a": 3.93, "at 29° from c": 4.08, "along b": 4.39}, "birefringence_at_long_wavelengths": 0.423, "birefringence_at_589_nm": 0.46, "abbe_number": null, "onset_of_direct_absorption_at_1_per_μm_eV": 1.17, "onset_above_band_gap_eV": 0.41, "onset_of_direct_absorption_at_10_per_μm_eV": 1.79, "direct_absorption_at_589_nm_per_μm": 23, "efficiency_of_an_ideal_solar_cell_0.5_μm_thick_by_direct_absorption_percent": 17.6}, "structure": {"cell": {"a": 9.006, "b": 3.847, "c": 9.229, "beta": 102.73}, "sites": [["Tl", "2e", 0.1807, 0.25, 0.1624], ["Bi", "2e", 0.1739, 0.25, 0.629], ["Ge", "2e", 0.5297, 0.25, 0.1186], ["S", "2e", 0.4947, 0.25, 0.7163], ["S", "2e", 0.7974, 0.25, 0.1448], ["S", "2e", 0.8618, 0.25, 0.5971]], "relaxed_in": "r²SCAN+rVV10", "starting_structure": "a calculated one from the Alexandria database"}, "ground_state": {"method": "r²SCAN+rVV10", "program": "dft", "energy_above_hull_meV_per_atom": 75, "magnetic_order": "none"}, "notes_on_the_results": {"notes": ["Every transition is moved up by 0.26 eV, which without the coupling would make the least direct gap 1.52 eV, as in HSE06. The coupling narrows r²SCAN's least direct gap by 0.34 eV, to 0.91 eV, which the shift makes 1.17 eV. It narrows r²SCAN's band gap by 0.28 eV, and the same change turns the 1.04 eV in HSE06 into 0.76 eV.", "Some polarisation reaches 1 per μm at 1.17 eV, and at 1.34 eV all of them do, a spread of 0.17 eV. The first polarisation lies along b and the last at 4° from a, 90° apart.", "Up to 8 eV, the mean ε₂, smoothed by 0.1 eV, has a peak of 16 at 3.5 eV.", "Light of 589 nm lies above the direct gap, so the index there is the real part of a complex one, which we haven't tested and which can change fast with the wavelength. The mean index doesn't rise from 656 nm to 486, where it is 4.34 and 4.23, so it has no Abbe number.", "Sunlight (AM1.5G) offers 56.9 mA/cm² above the band gap of 0.76 eV, of which a film 500 nm thick on a mirror, with no reflection at its front, absorbs 40.4 by direct transitions. With only the radiative loss of a perfect absorber with that gap, a film's efficiency would be 17.6%. With so indirect a gap a real film also absorbs with a phonon's help, as silicon does, and could be far more efficient.", "Without the coupling, by the same functional and shift, absorption would reach 1 per μm at 1.52 eV, which is 0.48 eV above its band gap of 1.04 eV; the spread between polarisations would be 0.23 eV; at 589 nm the absorption would be 8.7 per μm and the index 4.11; a film's efficiency would be 19.0%.", "The remaining notes are on the crystal's structure and ground state.", "The crystal's relaxation moved far from the starting structure.", "The crystal's strongest bonds, judged by their lengths, formed layers before its relaxation, and now form a three-dimensional network."]}, "run_times": {"this_property": ["r²SCAN single point, 2 runs (12 atoms): 8 s (30 k-points) and 34 s (120 k-points) on 4 vCPUs (Intel Xeon).", "r²SCAN single point with band energies, 2 runs (12 atoms, 30 k-points): 6 s (bands at 94 k-points) and 11 s (bands at 58 k-points) on 16 vCPUs.", "r²SCAN single point with band energies, 2 runs (12 atoms, 30 k-points): 26 s (bands at 26 k-points) and 32 s (bands at 34 k-points) on 4 vCPUs (Intel Xeon).", "HSE06 single point with band energies (12 atoms, 48 k-points, bands at 8 k-points): 29 s on 16 vCPUs (Intel Xeon).", "r²SCAN+SOC single point with band energies (12 atoms, 30 k-points, with a search for the band edges over many further k-points): 30 s on 16 vCPUs (Intel Xeon).", "r²SCAN+SOC single point with independent-particle optics (12 atoms, 120 k-points, 960-point k-mesh for the optics, 234 bands): 3.4 min on 16 vCPUs (AMD EPYC).", "r²SCAN single point with independent-particle optics (12 atoms, 120 k-points, 960-point k-mesh for the optics, 117 bands): 54 s on 16 vCPUs (Intel Xeon).", "r²SCAN single point with independent-particle optics (12 atoms, 48 k-points, 117 bands, k·p interpolation between the k-points): 1.9 min on 4 vCPUs (Intel Xeon).", "Together these used 1.7 vCPU-hours."]}}